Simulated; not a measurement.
{"material": "amorphous SiO₂/largely crystalline HfO₂ with an oxide layer of 75% Al and 25% V", "family": "dipole layers between amorphous silica and largely crystalline hafnia", "design": {"dopant": "V", "codopant": "Al", "share": 75}, "added_cations_1e14_per_cm2": {"Al": 5.44, "V": 1.81}, "method": "Learned potentials made this structure. NEP89 quenched the two films, and PET-MAD relaxed them, and then, with every mass set to 25 u, melted the middle of the stack at 5000 K, held it at 3200 K for 4.5 ps, cooled it to 1400 K in 9 ps and then to 100 K, and relaxed it. r²SCAN at 500 eV (PAW, Γ point, dipole correction) then relaxed it for up to 12 steps, towards 0.12 eV/Å. Atoms tagged 0 stayed where the potentials put them, and those tagged 2 moved as one body. The undoped stacks' and crystalline oxides' values were calculated beforehand in the DFT code, with the same PAW files. A threshold shift is the vacuum step of a blank, which is the same stack with a layer of HfO₂, less this stack's.", "check_against_measurements": "This method missed its check: for six elements, differences between mean shifts were 0.32 V off, where 0.25 was allowed and predicting no change gives 0.44. That supports a large change's direction, and not its size. The other quantities are unchecked. Measured with Al alone, in other stacks: +40 mV for each 10¹⁴/cm² (Suarez-Segovia et al., IEEE Electron Device Letters), and +0.12 V for 0.56 nm of its oxide (Zheng et al., IEEE Transactions on Electron Devices, 2022). No measured shift was compared for V.", "limits": "There is no silicon channel, gate metal or fixed charge, and the layer was put at the interface by hand. The potentials have no explicit long-range electrostatics. PET-MAD's energies favour large dipoles more than r²SCAN's do, so it probably exaggerates differences between layers. The slab's free faces can set its gap. The melt's height is fixed by an assumed volume for each oxide, which the added thickness mostly repeats.", "note": "This is one small glass. Its step scatters from glass to glass by 0.6 to 1.2 V, depending on the layer, so only the mean of many is a prediction. A state's shares are as the DFT code divides it among the atoms, and another division would give other shares.", "zero_of_the_shifts": "The blank only adds HfO₂ to HfO₂, which should shift nothing, yet its vacuum step lies 0.26 ± 0.05 V from that of the stack with no layer, for an unknown cause. So the zero of these shifts is unsure by about that much, and those from the blank were mostly more negative than the measured ones.", "threshold_shift_of_all_cells_V": {"mean": 0.284, "standard_error": 0.077, "cells": 127, "mean_from_the_stack_with_no_layer": 0.555}, "r2SCAN": {"vacuum_step_hafnia_less_silica_eV": -2.584, "slab_gap_eV": 2.375, "highest_filled_state_shares": {"O": 0.95, "Si": 0.02, "Hf": 0.02, "Al": 0.0, "V": 0.0}, "lowest_empty_state_shares": {"O": 0.27, "Si": 0.0, "Hf": 0.04, "Al": 0.0, "V": 0.69}, "threshold_shift_V": 1.04, "largest_force_left_eV_per_angstrom": 0.068, "dopants": {"Al": {"effective_coordination_number": 4.25, "oxygen_bond_angstrom": 1.789, "share_of_its_oxygens_on_Si": 0.24, "share_of_its_oxygens_on_Hf": 0.67}, "V": {"effective_coordination_number": 3.91, "oxygen_bond_angstrom": 1.737, "share_of_its_oxygens_on_Si": 0.0, "share_of_its_oxygens_on_Hf": 0.78}}, "Si_O_Si_bridges": 40, "oxygens_on_one_Si": 16, "O_O_bonds": 0}, "structure_from_the_learned_potentials": {"cell_angstrom": [10.5, 10.5, 29.0], "elements": "O Si Si Si O O O Si O O O O O O O Si O O Si Si O O Si O O Si O O Si O Si O Si O Si O O O Si O O O O O Si Si O O O Si O O O O Si O O Si O O O O O Si O Si O Si Si Si O O O O O Hf O Hf O O Hf Hf Hf Hf Hf O O O Hf O O O O Hf O Hf O O O O O O O O O O O O O Hf O Hf Hf O Hf Hf O O O O Hf Hf O O O Hf O O Hf O Hf Hf Hf O O O Hf O O O O Hf O O O O O Al O O O O Al O O O Al V O O Al V Al O Al O", "tags": "1110101001101010110001001000111010000111111011110110101010000101001110101111211111112121212222212212122212221221222111112111222111222211221221211111111111111111111111", "positions_angstrom": [[10.023, 1.155, 11.977], [6.967, 8.706, 10.625], [8.666, 0.291, 12.337], [6.634, 8.382, 7.558], [3.329, 4.858, 10.451], [3.826, 2.789, 8.873], [0.996, 8.226, 12.822], [9.465, 2.589, 8.326], [0.504, 2.255, 7.862], [0.431, 8.903, 15.243], [9.321, 9.87, 13.514], [0.215, 10.23, 7.819], [7.337, 7.079, 10.528], [9.564, 5.928, 6.138], [8.132, 9.753, 11.167], [0.152, 10.073, 6.184], [6.148, 4.886, 11.538], [1.472, 5.59, 13.327], [8.408, 1.641, 5.889], [4.251, 2.934, 7.333], [5.741, 6.997, 7.56], [5.058, 6.859, 13.304], [5.97, 5.375, 7.481], [7.142, 5.053, 6.417], [2.912, 7.105, 11.675], [5.689, 0.572, 6.151], [8.088, 7.968, 7.014], [10.138, 7.206, 8.449], [0.285, 1.883, 10.777], [4.942, 6.756, 9.989], [1.421, 6.769, 12.197], [8.391, 1.663, 7.524], [2.486, 3.767, 9.632], [6.766, 9.087, 9.0], [2.854, 0.858, 6.196], [1.548, 0.157, 5.524], [4.211, 0.313, 5.481], [1.086, 0.681, 10.014], [0.865, 6.327, 9.252], [9.282, 7.285, 13.589], [1.332, 4.75, 8.848], [6.149, 0.972, 15.494], [1.535, 2.974, 10.731], [4.683, 4.481, 7.034], [9.756, 9.119, 16.456], [6.277, 5.822, 10.257], [5.768, 8.909, 11.766], [9.5, 2.437, 9.921], [3.076, 2.492, 6.272], [1.471, 4.062, 13.92], [2.354, 7.037, 9.142], [6.43, 4.784, 8.916], [0.522, 6.359, 10.874], [9.149, 4.119, 7.929], [10.192, 8.558, 13.706], [2.651, 0.53, 7.807], [7.549, 1.271, 12.932], [9.586, 7.378, 6.915], [9.504, 0.503, 5.49], [8.792, 3.213, 5.49], [6.974, 1.133, 5.3], [3.828, 9.277, 13.823], [6.045, 9.573, 6.645], [5.172, 8.474, 13.264], [5.433, 1.809, 7.187], [8.686, 4.574, 6.435], [2.884, 3.294, 13.881], [5.912, 0.912, 17.044], [3.409, 6.481, 10.275], [1.196, 0.878, 8.441], [6.218, 8.866, 14.478], [10.424, 8.464, 6.018], [8.396, 2.574, 20.055], [8.564, 4.984, 20.031], [1.088, 4.991, 19.589], [6.682, 3.647, 19.565], [10.211, 1.238, 21.885], [3.062, 4.402, 19.625], [10.465, 8.924, 17.884], [5.006, 5.019, 19.687], [6.035, 5.116, 13.492], [10.313, 3.288, 19.611], [10.356, 9.922, 19.59], [6.615, 9.289, 19.518], [6.711, 5.017, 23.273], [5.027, 7.755, 19.96], [4.963, 8.969, 23.638], [3.004, 8.976, 17.301], [4.963, 7.601, 22.167], [3.779, 4.884, 16.12], [3.207, 3.767, 21.687], [6.711, 6.485, 21.879], [10.215, 3.767, 21.69], [10.211, 5.016, 23.276], [3.209, 1.238, 21.882], [8.873, 1.841, 17.189], [4.958, 3.72, 23.638], [1.464, 8.966, 23.639], [6.308, 9.887, 17.491], [10.21, 6.486, 21.883], [2.929, 3.195, 18.03], [1.463, 3.719, 23.65], [1.46, 0.909, 23.7], [8.461, 0.912, 23.699], [4.918, 7.059, 17.113], [8.458, 6.164, 23.697], [6.718, 3.765, 21.69], [4.962, 0.91, 23.692], [4.875, 2.516, 20.023], [4.962, 2.351, 22.166], [6.719, 9.014, 21.684], [3.388, 1.36, 19.153], [1.46, 7.601, 22.164], [1.46, 6.162, 23.697], [8.462, 7.603, 22.165], [3.163, 2.754, 15.819], [2.449, 0.909, 15.589], [5.702, 3.333, 14.276], [9.904, 3.604, 17.634], [4.391, 1.385, 17.332], [10.211, 10.263, 23.27], [3.201, 8.715, 19.296], [1.698, 2.546, 20.109], [1.344, 3.858, 15.637], [3.213, 6.487, 21.883], [6.714, 10.266, 23.269], [10.213, 9.015, 21.683], [1.985, 10.413, 19.49], [2.597, 9.433, 15.372], [8.359, 10.171, 19.6], [1.46, 2.354, 22.174], [8.463, 2.355, 22.172], [3.21, 10.262, 23.269], [8.466, 3.721, 23.648], [1.316, 7.907, 19.93], [6.929, 2.004, 17.865], [3.21, 5.015, 23.274], [6.715, 1.237, 21.879], [3.054, 6.438, 18.72], [4.963, 6.163, 23.7], [8.465, 8.969, 23.64], [6.557, 8.025, 16.188], [3.21, 9.014, 21.682], [6.969, 7.595, 18.355], [9.594, 5.142, 15.423], [9.173, 0.109, 16.378], [6.839, 6.279, 15.247], [9.195, 3.791, 14.269], [2.926, 7.272, 15.254], [8.039, 4.868, 13.522], [10.237, 1.321, 18.706], [8.408, 2.575, 15.279], [5.494, 6.443, 18.71], [8.62, 8.022, 16.107], [1.414, 6.138, 17.016], [8.563, 7.617, 20.102], [0.235, 4.87, 16.666], [3.259, 6.382, 16.594], [6.933, 5.218, 18.267], [0.119, 3.38, 13.397], [6.874, 2.021, 14.347], [8.37, 6.301, 18.993], [8.493, 6.261, 14.682], [4.67, 10.259, 19.531], [1.105, 6.566, 18.747], [9.821, 6.273, 18.111]]}, "structure_after_r2SCAN": {"cell_angstrom": [10.5, 10.5, 29.0], "elements": "O Si Si Si O O O Si O O O O O O O Si O O Si Si O O Si O O Si O O Si O Si O Si O Si O O O Si O O O O O Si Si O O O Si O O O O Si O O Si O O O O O Si O Si O Si Si Si O O O O O Hf O Hf O O Hf Hf Hf Hf Hf O O O Hf O O O O Hf O Hf O O O O O O O O O O O O O Hf O Hf Hf O Hf Hf O O O O Hf Hf O O O Hf O O Hf O Hf Hf Hf O O O Hf O O O O Hf O O O O O Al O O O O Al O O O Al V O O Al V Al O Al O", "tags": "1110101001101010110001001000111010000111111011110110101010000101001110101111211111112121212222212212122212221221222111112111222111222211221221211111111111111111111111", "positions_angstrom": [[10.106, 1.128, 11.965], [7.068, 8.658, 10.557], [8.742, 0.252, 12.217], [6.634, 8.382, 7.558], [3.359, 4.898, 10.379], [3.826, 2.789, 8.873], [1.049, 8.288, 12.595], [9.465, 2.589, 8.326], [0.504, 2.255, 7.862], [0.595, 8.845, 15.006], [9.328, 9.804, 13.417], [0.215, 10.23, 7.819], [7.424, 7.028, 10.484], [9.564, 5.928, 6.138], [8.256, 9.688, 11.064], [0.152, 10.073, 6.184], [6.16, 4.864, 11.538], [1.619, 5.653, 13.175], [8.408, 1.641, 5.889], [4.251, 2.934, 7.333], [5.741, 6.997, 7.56], [5.14, 6.796, 13.199], [5.97, 5.375, 7.481], [7.142, 5.053, 6.417], [2.998, 7.196, 11.532], [5.689, 0.572, 6.151], [8.088, 7.968, 7.014], [10.138, 7.206, 8.449], [0.339, 1.914, 10.769], [5.019, 6.764, 9.961], [1.518, 6.821, 12.04], [8.391, 1.663, 7.524], [2.52, 3.784, 9.579], [6.766, 9.087, 9.0], [2.854, 0.858, 6.196], [1.548, 0.157, 5.524], [4.211, 0.313, 5.481], [1.121, 0.698, 10.014], [0.917, 6.322, 9.15], [9.401, 7.201, 13.384], [1.38, 4.749, 8.76], [6.562, 0.777, 15.279], [1.576, 3.008, 10.684], [4.683, 4.481, 7.034], [9.972, 8.993, 16.245], [6.322, 5.803, 10.248], [5.866, 8.869, 11.658], [9.527, 2.442, 9.929], [3.076, 2.492, 6.272], [1.685, 4.08, 13.624], [2.409, 7.036, 9.012], [6.43, 4.784, 8.916], [0.605, 6.35, 10.769], [9.149, 4.119, 7.929], [10.258, 8.519, 13.512], [2.651, 0.53, 7.807], [7.603, 1.27, 12.708], [9.586, 7.378, 6.915], [9.504, 0.503, 5.49], [8.792, 3.213, 5.49], [6.974, 1.133, 5.3], [3.96, 9.281, 13.598], [6.045, 9.573, 6.645], [5.269, 8.413, 13.112], [5.433, 1.809, 7.187], [8.686, 4.574, 6.435], [3.126, 3.369, 13.456], [6.212, 0.786, 16.8], [3.469, 6.511, 10.155], [1.196, 0.878, 8.441], [6.332, 8.785, 14.31], [10.424, 8.464, 6.018], [8.708, 2.415, 19.745], [8.882, 4.799, 19.668], [1.382, 4.857, 19.26], [6.989, 3.509, 19.244], [10.533, 1.068, 21.569], [3.37, 4.282, 19.302], [10.749, 8.778, 17.631], [5.317, 4.9, 19.405], [6.011, 5.035, 13.485], [10.629, 3.147, 19.285], [10.668, 9.808, 19.318], [6.888, 9.18, 19.256], [7.033, 4.847, 22.957], [5.315, 7.622, 19.681], [5.284, 8.799, 23.322], [3.271, 9.044, 17.043], [5.284, 7.431, 21.851], [4.106, 4.938, 15.639], [3.528, 3.597, 21.372], [7.032, 6.315, 21.563], [10.536, 3.596, 21.374], [10.532, 4.846, 22.96], [3.53, 1.068, 21.566], [9.143, 1.74, 16.916], [5.28, 3.55, 23.322], [1.785, 8.796, 23.323], [6.595, 9.766, 17.268], [10.532, 6.316, 21.567], [3.338, 3.161, 17.678], [1.784, 3.549, 23.334], [1.782, 0.738, 23.384], [8.782, 0.742, 23.383], [5.159, 7.015, 16.902], [8.779, 5.994, 23.381], [7.04, 3.594, 21.374], [5.284, 0.74, 23.376], [5.187, 2.372, 19.711], [5.283, 2.181, 21.85], [7.04, 8.844, 21.368], [3.688, 1.244, 18.812], [1.782, 7.43, 21.849], [1.781, 5.992, 23.381], [8.783, 7.433, 21.849], [3.617, 2.795, 15.344], [2.79, 0.968, 15.225], [5.667, 3.141, 14.358], [10.231, 3.468, 17.306], [4.695, 1.238, 17.03], [10.532, 10.093, 22.954], [3.494, 8.606, 19.004], [2.044, 2.428, 19.768], [1.655, 3.816, 15.306], [3.534, 6.316, 21.567], [7.035, 10.096, 22.953], [10.535, 8.845, 21.367], [2.274, 10.294, 19.251], [2.764, 9.492, 15.132], [8.661, 10.002, 19.347], [1.782, 2.183, 21.858], [8.784, 2.185, 21.856], [3.532, 10.092, 22.953], [8.788, 3.55, 23.333], [1.62, 7.759, 19.633], [7.203, 1.9, 17.618], [3.531, 4.845, 22.958], [7.036, 1.067, 21.564], [3.327, 6.337, 18.401], [5.284, 5.993, 23.384], [8.786, 8.799, 23.324], [6.778, 7.975, 15.978], [3.532, 8.844, 21.366], [7.265, 7.465, 18.13], [9.806, 5.043, 15.132], [9.388, -0.018, 16.194], [6.994, 6.197, 15.049], [9.379, 3.698, 13.988], [3.156, 7.339, 15.048], [8.048, 4.673, 13.395], [10.541, 1.192, 18.412], [8.629, 2.49, 15.03], [5.804, 6.32, 18.439], [8.83, 7.906, 15.904], [1.707, 6.028, 16.697], [8.955, 7.414, 19.788], [0.506, 4.773, 16.335], [3.516, 6.354, 16.297], [7.222, 5.092, 17.95], [0.321, 3.392, 13.106], [7.04, 1.974, 14.177], [8.685, 6.152, 18.659], [8.629, 6.121, 14.44], [4.953, 10.142, 19.27], [1.393, 6.432, 18.436], [10.119, 6.117, 17.749]]}, "run_times": ["melt and quench of 2 cells with the learned potential PET-MAD, 64 runs (166 atoms): 2,394 to 5,449 s each on 4 vCPUs (AMD EPYC, Intel Xeon).", "r²SCAN relaxation, 128 runs (166 atoms): 111 to 646 s each on 16 vCPUs (AMD EPYC, Intel Xeon).", "HSE06 single point, 4 runs (166 atoms): 408 to 1,117 s each on 16 vCPUs (AMD EPYC, Intel Xeon)."]}